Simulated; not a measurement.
{"material": "amorphous Si₀.₆Hf₀.₄O₁.₄₅N₀.₃₆ on GaN", "family": "amorphous insulators on GaN and silicon carbide", "design": {"channel": "GaN", "host": "Si", "guest": "Hf", "share": 0.4, "nitrogen": 0.2}, "what": "one cell of amorphous Si₀.₆Hf₀.₄O₁.₄₅N₀.₃₆", "formula": "Hf16N14O59Si24", "method": "Quenched from the melt with the learned potential PET-MAD, which also gave the vibrations, and relaxed with its cell in r²SCAN (our DFT code). The gap with vibrations is from one snapshot, so its difference from the gap at rest is noisy. A gap is at Γ. It passes over one filled level for every 20 anions, and up to as many empty ones that are spread over fewer than ten atoms. The optical permittivity is from r²SCAN in VASP.", "check_against_measurements": {"summary": "Barriers for holes were compared with 18 photoemission values from three groups, mostly of simple oxides on GaN. A change of insulator within one group's values was 0.63 eV off, against 1.03 eV for predicting no change, but among the metal oxides alone it was hardly better than predicting no change. Barriers for electrons failed the same check (1.6 eV off, no better than no change), and oxynitrides, the interface's own dipole and the other properties are unchecked.", "properties": {"barrier for holes": {"bar": "missed, with an error in a change of 0.63 eV, where 0.5 was allowed and predicting no change gives 1.03", "least_change_taken_as_resolved": "0.65 eV"}}, "failed": {"barrier for electrons": "an error in a change of 1.63 eV, against a bar of 0.50 and 1.60 for predicting no change"}}, "known_limit": "Against 12 measured cases on GaN and SiC, ten of this method's conduction edges were within about 0.8 eV, as often high as low. MgO's was about 3 eV too low, and that of an oxide of Al and Ti 1.5 eV too high. So a change in the barrier for electrons between insulators was no better than predicting none.", "caveats": ["By our own rule, a cell is partly crystallised if its cations' strongest Bragg peak is over half a perfect crystal's. Glassy ones have 0.15 to 0.4 of it, and some lie between.", "The hybrid's gaps of these glasses can miss those of real films by about 2 eV either way. Silica's is 9.9 eV against a measured 8.9 (Afanas'ev and Stesmans, 2000), and MgO's barriers on GaN are 2.3 eV for holes and 0.1 for electrons, against a measured 1.2 and 2.8 (Supardan and colleagues, 2019)."], "quench_ps": 13.8, "partly_crystallised": false, "density_g_cm3": 4.251, "optical_permittivity_zz": 2.839, "gap_ev": {"r2scan": 4.843, "hse06": 5.703, "dielectric_dependent_pbe0": 7.419, "dielectric_dependent_pbe0_with_vibrations": 6.939}, "cations": {"Hf": {"anions_around": 5.375, "median_bond_angstrom": 2.054}, "Si": {"anions_around": 4.0, "median_bond_angstrom": 1.647}}, "largest_force_left_ev_angstrom": 0.029, "structure_from_learned_potential": {"lattice_angstrom": [[12.284, 0.0, 0.0], [0.0, 12.284, 0.0], [0.0, 0.0, 12.284]], "sites_fractional": [["Hf", 0.1149, 0.5297, 0.6705], ["O", 0.3116, 0.9512, 0.8127], ["O", 0.6548, 0.8182, 0.2798], ["O", 0.7593, 0.2236, 0.5011], ["O", 0.1839, 0.6438, 0.5792], ["Hf", 0.8978, 0.7973, 0.678], ["Hf", 0.8469, 0.5372, 0.6512], ["O", 0.6616, 0.3086, 0.3365], ["O", 0.5621, 0.632, 0.7006], ["O", 0.8077, 0.5143, 0.8025], ["O", 0.4549, 0.583, 0.1971], ["Si", 0.775, 0.0503, 0.3116], ["Si", 0.4075, 0.2371, 0.8723], ["O", 0.2445, 0.6042, 0.0311], ["O", 0.3175, 0.146, 0.9081], ["N", 0.6716, 0.5419, 0.2285], ["Si", 0.4547, 0.8953, 0.0896], ["Si", 0.731, 0.8646, 0.8865], ["O", 0.6714, 0.9522, 0.97], ["Hf", 0.3654, 0.3809, 0.6878], ["O", 0.1012, 0.7208, 0.3656], ["O", 0.5389, 0.7919, 0.0714], ["Hf", 0.8049, 0.058, 0.7104], ["Si", 0.9071, 0.5025, 0.3356], ["O", 0.4991, 0.9325, 0.4808], ["Si", 0.1244, 0.6596, 0.0544], ["O", 0.0994, 0.6288, 0.1792], ["O", 0.6313, 0.1937, 0.1518], ["O", 0.9315, 0.1753, 0.0318], ["O", 0.4898, 0.4179, 0.6064], ["O", 0.6324, 0.6615, 0.45], ["Si", 0.5409, 0.498, 0.2502], ["Si", 0.6454, 0.7346, 0.7101], ["O", 0.5476, 0.1698, 0.5565], ["N", 0.8141, 0.9089, 0.7863], ["N", 0.3573, 0.364, 0.8611], ["Si", 0.6648, 0.1284, 0.5013], ["Hf", 0.5889, 0.0805, 0.0397], ["O", 0.8758, 0.3449, 0.9119], ["Si", 0.7801, 0.4378, 0.9041], ["O", 0.8958, 0.153, 0.8089], ["N", 0.6515, 0.0748, 0.3742], ["N", 0.5257, 0.2023, 0.9359], ["Si", 0.431, 0.6569, 0.6819], ["Hf", 0.2859, 0.6596, 0.4641], ["O", 0.9791, 0.455, 0.6273], ["O", 0.4331, 0.2129, 0.7342], ["Hf", 0.4962, 0.0479, 0.3209], ["Si", 0.2124, 0.8816, 0.0919], ["Si", 0.3205, 0.0167, 0.9258], ["Si", 0.1197, 0.603, 0.3054], ["O", 0.8182, 0.7388, 0.1778], ["Hf", 0.8099, 0.1851, 0.1397], ["N", 0.6927, 0.0196, 0.5834], ["N", 0.7652, 0.0133, 0.1747], ["Si", 0.3617, 0.927, 0.4752], ["Si", 0.5731, 0.2728, 0.2445], ["Hf", 0.305, 0.5195, 0.892], ["O", 0.3155, 0.9433, 0.5988], ["Si", 0.8756, 0.2137, 0.9206], ["O", 0.0129, 0.6297, 0.9924], ["O", 0.8814, 0.5197, 0.202], ["O", 0.8611, 0.3858, 0.3775], ["O", 0.2246, 0.4141, 0.6268], ["O", 0.7911, 0.7867, 0.9778], ["O", 0.6099, 0.817, 0.6166], ["N", 0.5206, 0.9872, 0.1669], ["O", 0.0382, 0.5084, 0.3461], ["O", 0.7226, 0.4819, 0.5688], ["N", 0.6566, 0.1645, 0.7548], ["O", 0.8504, 0.9723, 0.3876], ["N", 0.338, 0.8276, 0.1115], ["O", 0.4401, 0.9803, 0.9802], ["O", 0.4334, 0.6087, 0.9392], ["O", 0.3441, 0.0217, 0.3857], ["Si", 0.9333, 0.9497, 0.4869], ["N", 0.7723, 0.521, 0.0168], ["O", 0.1569, 0.9195, 0.204], ["Si", 0.5381, 0.135, 0.6873], ["Si", 0.7637, 0.4731, 0.1488], ["O", 0.4238, 0.6342, 0.551], ["O", 0.7397, 0.1829, 0.9576], ["O", 0.9107, 0.8239, 0.5247], ["O", 0.4026, 0.7828, 0.7147], ["O", 0.2428, 0.5709, 0.3368], ["O", 0.6385, 0.786, 0.8303], ["O", 0.7762, 0.3438, 0.1445], ["O", 0.1363, 0.7897, 0.0359], ["O", 0.2247, 0.9839, 0.0079], ["O", 0.8536, 0.6036, 0.3985], ["O", 0.0574, 0.9585, 0.4435], ["Hf", 0.7234, 0.6753, 0.3248], ["Si", 0.5818, 0.9408, 0.5903], ["O", 0.4731, 0.2017, 0.2908], ["N", 0.2981, 0.8183, 0.4238], ["O", 0.6692, 0.3674, 0.8762], ["N", 0.5008, 0.995, 0.6941], ["Hf", 0.41, 0.6736, 0.0782], ["O", 0.5147, 0.4811, 0.3774], ["Hf", 0.7055, 0.8607, 0.1387], ["Hf", 0.1544, 0.8705, 0.3553], ["Si", 0.3839, 0.9177, 0.7089], ["Hf", 0.8645, 0.6559, 0.0464], ["N", 0.839, 0.1769, 0.3013], ["O", 0.5271, 0.3814, 0.1868], ["O", 0.3639, 0.5579, 0.7381], ["O", 0.1615, 0.5363, 0.8237], ["Hf", 0.5768, 0.5252, 0.5187], ["O", 0.9759, 0.6613, 0.6932], ["O", 0.7681, 0.6976, 0.6765], ["Si", 0.7851, 0.2777, 0.3793], ["Si", 0.6451, 0.2375, 0.8716], ["O", 0.92, 0.0154, 0.6019]]}, "structure_after_r2scan": {"lattice_angstrom": [[12.043, 0.19, 0.231], [0.19, 11.987, -0.267], [0.231, -0.267, 12.651]], "sites_fractional": [["Hf", 0.1245, 0.5209, 0.654], ["O", 0.307, 0.9613, 0.8092], ["O", 0.6223, 0.8456, 0.2789], ["O", 0.7603, 0.2306, 0.4989], ["O", 0.2044, 0.606, 0.5465], ["Hf", 0.9097, 0.8011, 0.6672], ["Hf", 0.8549, 0.5335, 0.6625], ["O", 0.6511, 0.3109, 0.3464], ["O", 0.5731, 0.628, 0.7067], ["O", 0.8114, 0.5161, 0.8118], ["O", 0.4396, 0.5763, 0.1813], ["Si", 0.7933, 0.0501, 0.3183], ["Si", 0.3964, 0.2436, 0.873], ["O", 0.2396, 0.6183, 0.0232], ["O", 0.3063, 0.1546, 0.9131], ["N", 0.6504, 0.5397, 0.2356], ["Si", 0.4522, 0.8982, 0.08], ["Si", 0.736, 0.8672, 0.8902], ["O", 0.6748, 0.9623, 0.9749], ["Hf", 0.3771, 0.3781, 0.6848], ["O", 0.1077, 0.7426, 0.3329], ["O", 0.5382, 0.7889, 0.0601], ["Hf", 0.8101, 0.0563, 0.7152], ["Si", 0.8941, 0.518, 0.3276], ["O", 0.5171, 0.9174, 0.4849], ["Si", 0.1153, 0.667, 0.0611], ["O", 0.0882, 0.6114, 0.1715], ["O", 0.6263, 0.1915, 0.1579], ["O", 0.926, 0.1673, 0.0299], ["O", 0.496, 0.4152, 0.5885], ["O", 0.6157, 0.6723, 0.4461], ["Si", 0.5151, 0.4997, 0.2546], ["Si", 0.6533, 0.7342, 0.719], ["O", 0.552, 0.1717, 0.5661], ["N", 0.8175, 0.9097, 0.7888], ["N", 0.3464, 0.3717, 0.857], ["Si", 0.6712, 0.1282, 0.5052], ["Hf", 0.5767, 0.0941, 0.0344], ["O", 0.8728, 0.3452, 0.9206], ["Si", 0.7757, 0.442, 0.9092], ["O", 0.8976, 0.1512, 0.813], ["N", 0.6644, 0.0676, 0.3819], ["N", 0.5156, 0.2133, 0.936], ["Si", 0.4393, 0.6551, 0.6884], ["Hf", 0.3223, 0.6189, 0.4407], ["O", 0.9857, 0.4413, 0.6273], ["O", 0.432, 0.2119, 0.7398], ["Hf", 0.5197, 0.0087, 0.3217], ["Si", 0.2058, 0.8957, 0.0995], ["Si", 0.3104, 0.0219, 0.9255], ["Si", 0.1165, 0.6108, 0.2958], ["O", 0.7921, 0.7425, 0.1779], ["Hf", 0.8078, 0.1806, 0.1454], ["N", 0.7028, 0.0194, 0.5849], ["N", 0.7797, 0.0077, 0.1871], ["Si", 0.3801, 0.8943, 0.4771], ["Si", 0.562, 0.2598, 0.2631], ["Hf", 0.2941, 0.5308, 0.882], ["O", 0.3261, 0.9206, 0.5968], ["Si", 0.8711, 0.2112, 0.9258], ["O", 0.0095, 0.6373, 0.992], ["O", 0.8697, 0.5236, 0.1972], ["O", 0.8476, 0.4018, 0.3733], ["O", 0.2349, 0.3898, 0.6285], ["O", 0.7924, 0.7901, 0.9799], ["O", 0.6225, 0.8122, 0.625], ["N", 0.5242, 0.9891, 0.154], ["O", 0.0251, 0.5284, 0.3457], ["O", 0.7323, 0.4981, 0.5692], ["N", 0.6576, 0.1636, 0.7593], ["O", 0.8755, 0.9805, 0.3939], ["N", 0.3339, 0.833, 0.1033], ["O", 0.4329, 0.9871, 0.9781], ["O", 0.4317, 0.6103, 0.9265], ["O", 0.3562, 0.9852, 0.3858], ["Si", 0.9511, 0.9371, 0.4875], ["N", 0.7593, 0.5241, 0.0233], ["O", 0.1723, 0.9497, 0.2146], ["Si", 0.542, 0.1331, 0.6904], ["Si", 0.7503, 0.4748, 0.1508], ["O", 0.4381, 0.6368, 0.5622], ["O", 0.7311, 0.186, 0.9584], ["O", 0.9191, 0.8097, 0.5141], ["O", 0.4085, 0.7823, 0.7306], ["O", 0.2384, 0.5631, 0.3175], ["O", 0.6401, 0.7911, 0.8364], ["O", 0.7677, 0.3428, 0.1461], ["O", 0.1172, 0.8022, 0.0672], ["O", 0.2126, 0.9859, 0.0051], ["O", 0.8314, 0.6276, 0.379], ["O", 0.0806, 0.9502, 0.4543], ["Hf", 0.6959, 0.69, 0.3172], ["Si", 0.5937, 0.9358, 0.5925], ["O", 0.4785, 0.1709, 0.3086], ["N", 0.3214, 0.7843, 0.4191], ["O", 0.6646, 0.3739, 0.8763], ["N", 0.5035, 0.9937, 0.6926], ["Hf", 0.409, 0.6723, 0.066], ["O", 0.4732, 0.5181, 0.38], ["Hf", 0.6943, 0.8756, 0.1356], ["Hf", 0.1886, 0.8792, 0.3525], ["Si", 0.3864, 0.9165, 0.7096], ["Hf", 0.8573, 0.6569, 0.0516], ["N", 0.8433, 0.1833, 0.301], ["O", 0.5004, 0.3689, 0.2183], ["O", 0.3693, 0.5542, 0.7342], ["O", 0.1593, 0.5524, 0.8032], ["Hf", 0.5829, 0.5311, 0.5168], ["O", 0.9882, 0.6575, 0.6762], ["O", 0.7811, 0.6989, 0.6864], ["Si", 0.7814, 0.2857, 0.3809], ["Si", 0.6396, 0.2422, 0.8734], ["O", 0.932, 0.9892, 0.6118]]}, "run_times": ["r²SCAN and HSE06 on the channel's crystal in our DFT code (4 atoms): 11 s on 16 vCPUs (Intel Xeon).", "melt, quench and vibrations of the glass with PET-MAD, 6 runs (113 atoms): 1,573 to 2,464 s each on 4 vCPUs (AMD EPYC, Intel Xeon).", "r²SCAN relaxation of the glass in our DFT code, 6 runs (113 atoms): 252 to 396 s each on 16 vCPUs (AMD EPYC).", "levels of the glass in our DFT code, once with HSE06 and twice with dielectric-dependent PBE0, 6 runs (113 atoms): 564 to 727 s each on 16 vCPUs (AMD EPYC, Intel Xeon).", "melt and quench of the insulator on the channel with PET-MAD, 10 runs (289 atoms): 620 to 1,483 s each on 16 vCPUs (AMD EPYC, Intel Xeon).", "r²SCAN relaxation of the stack in our DFT code, 10 runs (379 atoms): 554 to 1,099 s each on 16 vCPUs (AMD EPYC, Intel Xeon)."]}